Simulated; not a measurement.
{"formula": "Ti2MnPt2CuGa2", "space_group": "P-4m2", "property": "magnetic ground state among collinear orders", "method": {"name": "r²SCAN", "program": "dft", "known_error": "On metals of V to Ni other than oxides and halides in our tests, it told rightly whether a magnet has a net moment or is an antiferromagnet in 82 of 96, made strong magnets' net moments 14% too large on average, and gave moments to 13 of 22 that have no magnetic order. Its competing phases and elements may have used any of our builds. Put on one zero, their energies agreed within 0.13 meV per atom in nine of ten, but about one magnetic run in fifty ended in another state."}, "notes": ["The moments are spins alone, and a site's is that within a sphere whose radius is about 0.4 of its atom's shortest bond.", "A label such as Pt2 counts that element's sites, in the structure's order.", "The values with spin–orbit coupling rest on a further run, with no atom moved and the spins started along c. All the others leave it out.", "Plain r²SCAN's moments in the antiferromagnetic metals that we tested were about right where the measured ones are large, but 1 to 2 μB too high where those are about 2 μB or less. Plain r²SCAN also gives moments, small or large, to many metals that have no magnetic order."], "caution": "Some of these results are doubtful; see the notes after them.", "values": {"magnetic_order": "antiferromagnetic", "kind_of_order_is_decided_in_this_method": true, "net_moment_μB_per_formula_unit": 0.0, "site_moments_μB": {"Mn": [3.53, -3.53], "Pt2": [0.04, -0.04]}, "with_spin_orbit": {"sizes_of_spin_moments_μB": {"Mn": 3.53}}, "without_it_on_the_same_k_points": {"sizes_of_spin_moments_μB": {"Mn": 3.53}}, "list_of_orders": [{"order": "the ground state's order (spins opposed in all of the Mn–Mn pairs at 4.32 Å and none at 6.21 Å)", "energy_meV_per_magnetic_atom": -131}, {"order": "spins opposed in all of the Mn–Mn pairs at 4.32 Å and all at 6.21 Å", "energy_meV_per_magnetic_atom": -92}, {"order": "spins opposed in half of the Mn–Mn pairs at 4.32 Å and none at 6.21 Å", "energy_meV_per_magnetic_atom": -0.4}, {"order": "parallel spins", "energy_meV_per_magnetic_atom": 0}]}, "structure": {"cell": {"a": 4.321, "c": 6.21}, "sites": [["Ti", "2g", 0, 0.5, 0.2549], ["Mn", "1a", 0, 0, 0], ["Pt", "1b", 0.5, 0.5, 0], ["Pt", "1d", 0, 0, 0.5], ["Cu", "1c", 0.5, 0.5, 0.5], ["Ga", "2g", 0, 0.5, 0.7466]], "relaxed_in": "r²SCAN", "starting_structure": "a calculated one from the Open Quantum Materials Database"}, "ground_state": {"method": "r²SCAN", "program": "dft", "energy_above_hull_meV_per_atom": 79}, "notes_on_the_results": {"notes": ["By their coarse meshes of k-points, the list's energies can be several meV off.", "Spins are opposed in all of the Mn–Mn pairs at 4.32 Å and in none at 6.11 Å. The spins form alternating (110) layers, 3.1 Å apart.", "This is the lowest state found from 12 collinear starts. The list's distances and energies, per Mn, are from rougher runs with fewer k-points, on one structure close to the final one. With the two compared states relaxed and with the full k-points, this state lies 119 meV per Mn below parallel spins. The list leaves out further states, from +5.4 up."]}}